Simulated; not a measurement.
{"material": "amorphous As₄₂S₅₈", "nominal_atomic_percent": {"As": 42.0, "S": 58.0}, "how_its_cells_were_made": "A learned potential (a NEP) cooled 6 melts of about 100 atoms (starting temperature 1200 K) at 0.7 K/ps, under 0.3 GPa, and another, PET-MAD, annealed them. VASP, in r²SCAN+rVV10 without spin, then relaxed each glass's atoms and volume at 0 K. The melts were cooled under a load, which was chosen to bring six trial glasses near their measured densities. So fast a quench leaves more disorder than a real glass has, and the composition may really crystallise or unmix.", "cell": "Number 4 of 6. One cell's values scatter about the glass's.", "atoms_in_the_cell": {"As": 42, "S": 58}, "structure": {"method": "A learned potential's quench, last relaxed in r²SCAN+rVV10 by our DFT code.", "cubic_cell_side_angstrom": 13.759, "positions_angstrom": {"As": [[2.05, 1.05, 10.12], [4.15, 3.76, 9.81], [10.47, 11.74, 12.05], [5.88, 12.25, 9.63], [8.74, 11.05, 3.77], [9.66, 8.64, 10.43], [5.59, 5.82, 4.92], [11.49, 5.03, 0.27], [3.02, 11.48, 2.04], [3.6, 1.3, 2.49], [13.1, 8.39, 4.02], [6.29, 2.08, 7.52], [8.28, 4.98, 2.81], [1.23, 6.21, 5.63], [2.26, 10.28, 4.08], [1.83, 6.22, 9.22], [8.73, 2.44, 12.03], [6.56, 5.24, 13.5], [4.34, 10.08, 7.81], [0.14, 12.73, 5.66], [11.85, 2.69, 5.19], [5.41, 8.91, 13.4], [3.86, 6.7, 10.77], [6.72, 1.86, 0.93], [6.35, 2.64, 4.43], [12.48, 3.46, 11.41], [0.42, 9.53, 6.98], [13.06, 1.65, 7.98], [8.24, 5.67, 9.25], [2.43, 4.1, 5.05], [13.13, 8.45, 9.84], [0.77, 3.66, 3.17], [4.34, 7.98, 4.82], [2.16, 13.35, 12.91], [9.08, 0.02, 10.07], [9.87, 7.97, 2.8], [11.32, 12.31, 2.31], [6.36, 11.69, 0.98], [2.27, 7.38, 13.51], [9.82, 7.49, 7.16], [12.16, 1.53, 0.58], [13.48, 10.9, 11.95]], "S": [[2.25, 11.85, 5.71], [9.9, 9.26, 4.67], [7.36, 1.17, 2.99], [1.14, 7.09, 3.55], [12.69, 11.23, 6.91], [10.46, 6.09, 8.86], [8.7, 10.51, 11.36], [1.96, 3.95, 9.12], [5.8, 3.87, 1.39], [6.85, 3.83, 11.78], [1.03, 0.37, 7.25], [7.66, 6.69, 7.32], [10.18, 12.7, 4.29], [11.46, 0.88, 6.55], [12.02, 8.12, 2.08], [7.72, 0.34, 11.86], [1.24, 9.57, 9.13], [2.14, 2.85, 1.6], [3.84, 5.08, 3.58], [5.58, 9.51, 5.97], [13.49, 4.13, 13.33], [13.5, 1.74, 3.9], [7.93, 2.71, 6.07], [10.76, 3.17, 1.33], [4.32, 1.5, 9.94], [3.01, 7.31, 6.55], [6.79, 6.65, 3.21], [3.22, 5.5, 12.57], [5.04, 1.33, 5.75], [1.64, 1.72, 12.23], [7.83, 7.33, 10.8], [9.49, 9.42, 8.32], [10.68, 4.8, 11.89], [9.64, 10.9, 1.66], [12.07, 11.77, 10.39], [11.65, 1.45, 12.12], [13.17, 3.63, 6.8], [9.2, 2.31, 9.79], [7.71, 13.01, 8.44], [5.04, 11.84, 2.89], [5.95, 9.99, 9.43], [0.2, 6.53, 10.73], [6.95, 9.5, 1.21], [0.15, 12.48, 13.54], [12.79, 7.84, 7.68], [3.84, 8.2, 1.17], [10.11, 5.92, 3.76], [11.7, 10.16, 13.16], [1.98, 13.5, 2.41], [8.64, 5.69, 0.64], [4.74, 0.81, 0.55], [10.42, 0.13, 1.01], [4.9, 11.12, 13.09], [2.27, 12.63, 10.72], [4.53, 12.35, 7.81], [5.34, 4.2, 7.96], [0.18, 10.38, 3.26], [2.93, 8.6, 11.69]]}}, "density": {"method": "The volume that VASP's r²SCAN+rVV10 gave after the learned potential's quench.", "known_error": "It was about 4% under the measured density in 32 chalcogenide glasses and films.", "g_per_cm3": 3.19}, "thermal_conductivity": {"method": "Calculated by the harmonic theory of Allen and Feldman, in r²SCAN+rVV10 without spin, by our plane-wave PAW DFT code. That relaxed the cell's atoms again at its volume, to 0.003 eV/Å, and found its force constants by perturbation theory, at 300 eV and Γ. They were interpolated to 4×4×4 wavevectors, with the long-ranged forces of the Born charges. A mode's diffusivity sums its couplings to the others by the heat flux, and we gave that sum's delta function a Gaussian's standard deviation of 0.56 meV, which is four spacings of the lower half of the modes. The modes have Bose–Einstein statistics, and the structure is frozen at every temperature. Anharmonicity, the long free paths of sound waves, any electrons' heat and a film's interfaces are left out.", "known_error": "It usually reads low, and it failed its check on changes. For about 35 chalcogenide glasses and films at room temperature, it gave a median of about 0.75 of the measured value, and 0.6 to 1.15 for eight in ten. Most bulk selenides read about 0.7, as did Ge₂Sb₂Te₅, the best-measured film, while one laboratory's films and two Te-rich glasses mostly read high. It followed the changes among bulk Ge–Ga–Se glasses, but among like tellurides it did worse than assuming none. Other temperatures are unchecked, and many such glasses soften or crystallise below 600 K.", "at_300_k_w_per_m_k": 0.183, "along_x_y_and_z_at_300_k_w_per_m_k": [0.165, 0.219, 0.166], "by_temperature_w_per_m_k": {"100 K": 0.146, "150 K": 0.164, "200 K": 0.174, "250 K": 0.18, "300 K": 0.183, "400 K": 0.187, "500 K": 0.189, "600 K": 0.19}}, "dielectric_response": {"method": "Perturbation theory in r²SCAN+rVV10 by our DFT code, on one shifted k-point, with the ions' part from the harmonic modes at Γ. One soft mode can dominate that part in a cell.", "known_error": "These weren't checked against measurements, and defect levels in a quenched cell's gap can inflate them. In 99 chalcogenide cells the electronic constant was a median 6% above that of a method in VASP, and the static one 9%.", "electronic_dielectric_constant": 6.42, "static_dielectric_constant": 9.2, "mean_born_charges_e": {"As": 1.84, "S": -1.34}}, "run_times": ["r²SCAN+rVV10 relaxation, perturbation theory with a field and Allen–Feldman sums in our DFT code (100 atoms): 614 s on 16 vCPUs (AMD EPYC)."]}